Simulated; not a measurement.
{"formula": "CaPuCl6", "space_group": "R-3", "property": "relaxed structure and formation energy", "method": {"name": "r²SCAN+rVV10", "program": "dft", "known_error": "On compounds of Pa to Cm in our tests, with or without rVV10, it missed over 50 measured formation enthalpies by 0.07 to 0.08 eV per atom and 147 volumes by 2.2% on average."}, "notes": ["A learned potential took the relaxation's first steps, and DFT finished it. No distortion of lower symmetry was looked for, except any that an order of spins or orbitals brings, so the crystal may be unstable against one.", "The values with spin–orbit coupling rest on a further run, with no atom moved and the spins started along c. All the others leave it out. With Pa to Cm we haven't tested the coupling's effect on the formation energy against measurement, and it can differ much between functionals and between programs.", "The hull is built from a list of measured and predicted phases of these elements, in the same method. Most of those were relaxed by a learned potential and then loosely by DFT, which in a few left the potential's cell as it was.", "In our tests the cohesive energies of Th to Cm missed by up to 1 eV per atom.", "The density takes Pu's mass number as 244.", "The formation energy is relative to fcc Ca, distorted δ-Pu (not its usual form, antiferromagnetic in r²SCAN+rVV10, unlike the real metal) and Cl₂ molecules.", "Our list of phases has no other structure of this formula, so none was compared.", "A partly filled 5f shell has several states in r²SCAN, and a calculation can end in one that is up to 0.1 eV per atom above the lowest, with another gap and another ranking of the magnetic orders.", "The moments on plutonium are the spins alone, without the orbital moment, which opposes the spin and is usually as large or larger. The real moments on plutonium, and their order, may be quite different, or they may vanish.", "Plutonium has no stable isotope, so this crystal is radioactive.", "r²SCAN+rVV10 can choose the wrong magnetic order, or give one to a crystal that really has none."], "caution": "Some of these results are doubtful; see the notes after them.", "values": {"formation_energy_eV_per_atom": -2.372, "energy_above_hull_meV_per_atom": 26, "cohesive_energy_eV_per_atom": 4.1, "band_gap_eV": 1.1, "gap_is_direct": false, "least_direct_gap_eV": 1.2, "density_g_per_cm3": 3.69, "volume_Å3_per_atom": 27.98, "magnetic_order": "ferromagnetic", "kind_of_order_is_decided_in_this_method": false, "net_moment_μB_per_formula_unit": 4.0, "formation_energy_with_spin_orbit_eV_per_atom": -2.39, "band_gap_with_spin_orbit_eV": 1.2, "dimensions_of_bonding": 3, "is_polar": false, "nearest_neighbours_Å": {"Pu–Cl": 2.6, "Ca–Cl": 2.73}, "neighbours": {"Ca": "6 Cl at 2.73 Å [CaCl₆ octahedron]", "Pu": "6 Cl at 2.60 Å [PuCl₆ octahedron]", "Cl": "1 Pu at 2.60 Å and 1 Ca at 2.73 Å"}, "lowest_mixture_of_other_formulas": [{"formula": "PuCl4", "space_group": "C2/c", "share_of_atoms": 0.625, "formation_energy_eV_per_atom": -2.151, "structure_is_by_analogy": true}, {"formula": "CaCl2", "space_group": "Pbca", "share_of_atoms": 0.375, "formation_energy_eV_per_atom": -2.808, "structure_is_by_analogy": true}], "energy_above_that_mixture_meV_per_atom": 26}, "structure": {"cell": {"a": 6.439, "c": 18.705}, "sites": [["Ca", "3a", 0, 0, 0], ["Pu", "3b", 0, 0, 0.5], ["Cl", "18f", -0.0134, 0.3182, 0.5827]], "relaxed_in": "r²SCAN+rVV10", "before_relaxation": {"source": "a calculated one from the Alexandria database", "space_group": "R-3", "cell": {"a": 6.771, "c": 18.573}, "sites": [["Ca", "3a", 0, 0, 0], ["Pu", "3b", 0, 0, 0.5], ["Cl", "18f", 0.0096, 0.3187, 0.5814]]}}, "notes_on_the_results": {"notes": ["The lowest orders that were compared lie within 1 meV per magnetic atom of each other, so in this method the crystal would order only below about 10 K, if at all, unless other pairs of spins couple more strongly.", "Through its 6 Cl, Ca shares corners with 6 Pu. Through its 6 Cl, Pu shares corners with 6 Ca.", "The CaCl₂ in the mixture lies 10 meV per atom below a measured form, which is in space group Pnnm (COD 1011280).", "The magnetic order is undecided, since the lowest states are too close to rank with confidence.", "The gap depends on the order: in r²SCAN+rVV10 and on the same k-points, another state, with opposed spins and no net moment, has a gap that is 0.09 eV wider.", "The band gap is indirect, from Γ to the zone-boundary point k = (0, 0, 1.5). Both edges of the gap belong to the majority spin. The least direct gap within one spin lies at Γ. r²SCAN puts the filled 5f levels of plutonium too high and the empty ones too low, so the real gap may be much wider than r²SCAN's, as it was by 1.5 to 2 eV in our tests of three dioxides. Here k is in the reciprocal axes of the conventional cell."]}, "run_times": {"relaxation_and_ground_state": ["The learned potential PET-OMat, first guess at the structure, which DFT may not use (8 atoms): 12 s on 4 vCPUs (Intel Xeon).", "r²SCAN+rVV10 single point, 4 runs (spin-polarised): from 30 s (8 atoms, 3×3×3 k-mesh, light settings) to 76 s (8 atoms, 50 k-points) on 4 vCPUs (Intel Xeon), summing to 3.1 min.", "r²SCAN+rVV10 single point, 5 runs (spin-polarised): from 21 s (16 atoms, 16 k-points, light settings) to 71 s (16 atoms, 100 k-points) on 16 vCPUs (Intel Xeon), summing to 3.3 min.", "r²SCAN+rVV10 relaxation (8 atoms, 50 k-points, spin-polarised, 7 steps): 75 s on 16 vCPUs (Intel Xeon).", "r²SCAN+rVV10 single point with band energies, 3 runs (8 atoms, 200 k-points, spin-polarised): from 38 s (bands at 63 k-points) to 45 s (bands at 13 k-points) on 16 vCPUs (Intel Xeon), summing to 2.0 min.", "r²SCAN+rVV10 single point with band energies (8 atoms, 3×3×3 k-mesh, bands at 12 k-points, spin-polarised): 86 s on 4 vCPUs (Intel Xeon).", "r²SCAN+rVV10+SOC single point with band energies (8 atoms, 3×3×3 k-mesh, bands at 12 k-points): 44 s on 16 vCPUs (Intel Xeon).", "Together these used 2.3 vCPU-hours."]}}